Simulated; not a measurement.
{"material": "Zr₃Ir on InAlP₂(110)", "family": "metallic compounds on III–V and II–VI semiconductors", "design": {"semiconductor": "InAlP2", "face": "(110)", "contact": "Zr3Ir"}, "name": "Zr₃Ir on InAlP₂(110)", "semiconductor": "InAlP2", "semiconductor_face": "(110)", "contact": "Zr3Ir", "contact_structure": "relaxed from COD 2020030", "contact_space_group": "I-42m", "spin": "none, so any magnetic order is left out", "terminating_element": null, "segregated_element": null, "method": "Periodic cells of alternating semiconductor and contact, each with two interfaces and its own orientation of the contact, which takes the strain. The learned potential PET-MAD chose each cell's endings and arrangement. Our DFT code then relaxed all but the semiconductor's middle in r²SCAN (PAW, 480 eV). A barrier joins r²SCAN's Fermi level to the bulk's HSE06 band edges through the electrostatic potential in that middle, with spin–orbit coupling in the valence edge. It and the interface energy are means of the cell's two interfaces. The interface energy is against the bulk semiconductor and the strained contact, whose strain energy is the learned potential's, at the chemical potentials given, which are in the middle of any range that is left free, and against the pure element for any added atoms. That with no reservoir has each cell at the potentials that favour it least, of those that the two crystals allow with the difference between the two mixed elements held as given. A relaxation has settled once its forces are under 0.12 eV/Å and the next step promises under 0.03 eV, or once they are under 0.35 eV/Å and two steps have gained under 0.03 eV.", "check_against_measurements": {"summary": "This method failed its comparison with measurements on such contacts. Against 47 published barriers of cleanly laid contacts on III–V crystals, nearly all pure metals and two on an antimony-covered face, it was 0.30 eV off (root mean square), and 0.19 eV too low on average. The difference between two contacts on one crystal was 0.22 eV off, which is worse than the 0.17 eV of predicting none, though the difference between two semiconductors under one metal did beat that. These compounds, the ordered alloys and interface energies are unchecked. So these values are this method's, and aren't known to be a real contact's.", "properties": {}}, "notes": ["every interface is clean and at 0 K; the search lets the outer 3 to 4 Å of each crystal mix, which for a reactive metal can take up most or all of the contact, as that may be only 11 Å thick", "the search is short and can miss the lowest arrangement, and the barriers have no image lowering or band bending", "the k-mesh is shifted to leave out the zone's centre, so states at a band's very edge aren't sampled; a negative barrier means that the Fermi level lies in the band, and its size is rough", "VASP supplied the band edges' small steps from the k-mesh to the true extrema, and the spin–orbit shift", "the two mixed elements' chemical potentials differ as the energies of formation of InP and AlP do, or as nearly as the contact allows", "InAlP₂ is an ordered crystal, which stands for the alloy with equal parts"], "caution": "Some of these results are doubtful; see the notes after them.", "electron_barrier_eV": 0.87, "hole_barrier_eV": 1.37, "hse06_band_gap_eV": 2.23, "interface_energy_J_per_m2": -0.45, "interface_energy_with_no_reservoir_J_per_m2": -0.27, "values_are": "means over the cells", "cells_without_a_result": 0, "barrier_standard_error_eV": 0.07, "barrier_standard_error_is": "from the 0.14 eV by which such a contact's cells usually scatter", "chemical_potentials_against_the_elements_eV": {"In": -0.36, "Al": -1.1, "P": -0.36, "Zr": -0.39, "Ir": -1.16}, "cells": [{"contact_face": "(110)", "contact_strains_percent": [6.2, -1.4], "area_angstrom2": 91.3, "formula": "Al24In24Ir16P54Zr47", "electron_barrier_eV": 0.93, "hole_barrier_eV": 1.3, "interface_energy_J_per_m2": -0.58, "rough_electron_barriers_at_the_semiconductors_upper_and_lower_faces_from_the_field_in_its_middle_eV": [1.03, 0.84], "depth_of_the_deepest_atom_whose_bonding_differs_from_the_bulks_angstrom": 3.9, "k_mesh": [4, 2, 1], "largest_force_eV_per_angstrom": 0.099, "relaxation_settled": true, "thickest_mixed_layer_angstrom": 1.9, "contact_atoms": 63, "contact_atoms_over_3.6_angstrom_from_the_semiconductors": 32, "structure_from_the_learned_potential": {"lattice_angstrom": [[-8.024, 0.0, 0.0], [-4.012, -11.384, 0.0], [1.487, 3.418, 39.543]], "species": ["Zr", "Zr", "Zr", "Zr", "Zr", "Zr", "Zr", "Zr", "Ir", "Ir", "Ir", "Ir", "P", "Zr", "P", "In", "P", "In", "Zr", "Zr", "P", "In", "P", "P", "P", "P", "P", "Al", "Al", "Al", "Al", "In", "In", "In", "In", "P", "P", "P", "P", "Al", "P", "Al", "P", "Al", "P", "Al", "P", "In", "In", "In", "In", "P", "P", "P", "P", "Al", "P", "Al", "P", "Al", "P", "Al", "P", "In", "In", "In", "In", "P", "P", "P", "P", "Al", "P", "Al", "P", "Al", "P", "Al", "P", "In", "In", "In", "In", "P", "P", "P", "P", "Al", "P", "Al", "P", "Al", "P", "Al", "P", "P", "P", "P", "In", "P", "In", "In", "In", "Al", "Al", "Al", "P", "Al", "P", "P", "In", "P", "P", "Zr", "Zr", "P", "Zr", "Zr", "Zr", "Zr", "P", "P", "P", "Zr", "Zr", "Ir", "Ir", "Ir", "Ir", "Zr", "Zr", "Zr", "Zr", "Zr", "Zr", "Zr", "Zr", "Zr", "Zr", "Zr", "Zr", "Ir", "Ir", "Ir", "Ir", "Zr", "Zr", "Zr", "Zr", "Zr", "Zr", "Zr", "Zr", "Zr", "Zr", "Zr", "Zr", "Ir", "Ir", "Ir", "Ir", "Zr", "Zr", "Zr", "Zr"], "cartesian_positions_angstrom": [[-9.083, -4.953, -16.436], [-7.156, -10.611, -16.326], [-2.229, -2.014, -15.217], [-8.073, -7.757, -15.064], [-5.084, -8.592, -14.728], [-9.964, -10.498, -14.592], [-3.887, -4.866, -14.557], [-7.16, -2.414, -14.578], [-7.06, -5.269, -14.362], [-0.684, 0.082, -14.117], [-4.559, -1.448, -14.111], [-10.762, -7.574, -14.11], [-9.235, -4.115, -14.001], [-6.972, -10.437, -12.877], [-8.991, -8.668, -12.779], [-5.66, -3.591, -12.357], [-3.915, -6.283, -12.31], [-6.533, -7.169, -12.342], [-9.309, -6.014, -12.312], [-2.016, -2.553, -12.164], [-7.93, -1.162, -12.19], [-3.762, -9.384, -12.136], [-4.117, -1.18, -11.816], [-6.203, -10.106, -10.195], [-1.667, -4.366, -10.177], [-10.414, -10.046, -9.985], [-5.74, -4.337, -9.944], [-3.742, -5.624, -9.976], [-0.221, -0.14, -9.963], [-4.308, 0.158, -9.935], [-7.614, -5.78, -9.936], [-5.988, -8.601, -8.117], [-2.034, -2.882, -8.036], [-10.063, -8.514, -8.011], [-5.992, -2.796, -7.978], [-4.016, -1.252, -8.025], [-4.005, -6.969, -8.034], [-8.068, -1.37, -7.969], [-7.983, -7.04, -7.973], [-8.024, -5.692, -6.018], [-10.03, -10.09, -6.018], [-4.012, -5.692, -6.018], [-6.018, -10.09, -6.018], [-4.012, 0.0, -6.018], [-6.018, -4.398, -6.018], [-8.024, 0.0, -6.018], [-2.006, -4.398, -6.018], [-10.03, -8.538, -4.012], [-6.018, -8.538, -4.012], [-6.018, -2.846, -4.012], [-2.006, -2.846, -4.012], [-8.024, -6.986, -4.012], [-4.012, -6.986, -4.012], [-4.012, -1.294, -4.012], [-8.024, -1.294, -4.012], [-8.024, -5.692, -2.006], [-10.03, -10.09, -2.006], [-4.012, -5.692, -2.006], [-6.018, -10.09, -2.006], [-4.012, 0.0, -2.006], [-6.018, -4.398, -2.006], [-8.024, 0.0, -2.006], [-2.006, -4.398, -2.006], [-10.03, -8.538, 0.0], [-6.018, -8.538, 0.0], [-6.018, -2.846, 0.0], [-2.006, -2.846, 0.0], [-8.024, -6.986, 0.0], [-4.012, -6.986, 0.0], [-4.012, -1.294, 0.0], [-8.024, -1.294, 0.0], [-8.024, -5.692, 2.006], [-10.03, -10.09, 2.006], [-4.012, -5.692, 2.006], [-6.018, -10.09, 2.006], [-4.012, 0.0, 2.006], [-6.018, -4.398, 2.006], [-8.024, 0.0, 2.006], [-2.006, -4.398, 2.006], [-10.03, -8.538, 4.012], [-6.018, -8.538, 4.012], [-6.018, -2.846, 4.012], [-2.006, -2.846, 4.012], [-8.024, -6.986, 4.012], [-4.012, -6.986, 4.012], [-4.012, -1.294, 4.012], [-8.024, -1.294, 4.012], [-8.024, -5.692, 6.018], [-10.03, -10.09, 6.018], [-4.012, -5.692, 6.018], [-6.018, -10.09, 6.018], [-4.012, 0.0, 6.018], [-6.018, -4.398, 6.018], [-8.024, 0.0, 6.018], [-2.006, -4.398, 6.018], [-4.012, -1.388, 7.91], [-4.104, -6.997, 7.941], [-8.095, -1.255, 7.998], [-6.113, -2.799, 7.919], [-8.037, -6.94, 8.081], [-10.044, -8.54, 8.111], [-6.157, -8.662, 8.106], [-2.01, -2.948, 8.155], [-4.172, -5.472, 9.782], [-7.257, -0.26, 9.986], [-4.221, -0.51, 10.097], [-6.099, -4.061, 10.107], [-7.046, -6.278, 10.176], [-7.067, -9.864, 10.314], [-2.199, -4.283, 10.474], [-3.278, -9.02, 10.685], [-4.97, -7.189, 11.24], [-8.437, -1.624, 11.584], [-5.79, -1.967, 11.914], [-7.97, -4.252, 12.233], [-8.14, -6.805, 12.243], [-5.586, -10.737, 12.286], [-2.701, -6.227, 12.336], [-8.758, -9.285, 12.327], [-2.768, -2.649, 12.502], [-3.921, -0.28, 13.208], [-5.085, -4.169, 13.238], [-11.236, -9.93, 13.369], [-5.732, -7.192, 13.711], [-7.785, -1.407, 14.093], [-3.126, -7.791, 14.59], [-7.125, -9.493, 14.625], [-5.098, -2.1, 14.746], [-9.17, -3.716, 14.7], [-8.593, -6.913, 14.984], [-3.533, -5.03, 15.2], [-9.588, -10.782, 15.253], [-2.496, -1.184, 15.333], [-6.65, -4.324, 15.493], [-4.669, -10.035, 15.578], [-5.682, -7.206, 16.854], [-7.622, -1.515, 17.09], [-1.538, -4.074, 17.339], [-7.608, -9.687, 17.316], [-10.611, -7.728, 17.276], [-4.583, -2.116, 17.369], [-4.076, -5.029, 17.863], [-10.108, -10.691, 17.908], [-8.167, -6.69, 17.785], [-2.116, -0.961, 17.96], [-6.626, -4.423, 18.583], [-4.654, -9.972, 18.567], [-3.717, -3.352, 20.056], [-9.744, -9.025, 20.03], [-4.268, -6.792, 20.015], [-6.263, -1.105, 20.054], [-6.958, -7.923, 20.029], [-0.922, -2.294, 20.078], [-9.492, -5.7, 20.021], [-3.474, 0.014, 20.035], [-6.642, -4.394, 21.474], [-4.647, -10.106, 21.421], [-8.13, -6.707, 22.232], [-2.098, -1.007, 22.266], [-4.097, -5.055, 22.201], [-10.121, -10.652, 22.199], [-4.545, -2.045, 22.756], [-10.616, -7.779, 22.727], [-1.542, -4.104, 22.782], [-7.613, -9.79, 22.728]]}, "structure_relaxed_in_r2scan": {"lattice_angstrom": [[-8.024, 0.0, 0.0], [-4.012, -11.384, 0.0], [1.493, 3.376, 39.479]], "species": ["Zr", "Zr", "Zr", "Zr", "Zr", "Zr", "Zr", "Zr", "Ir", "Ir", "Ir", "Ir", "P", "Zr", "P", "In", "P", "In", "Zr", "Zr", "P", "In", "P", "P", "P", "P", "P", "Al", "Al", "Al", "Al", "In", "In", "In", "In", "P", "P", "P", "P", "Al", "P", "Al", "P", "Al", "P", "Al", "P", "In", "In", "In", "In", "P", "P", "P", "P", "Al", "P", "Al", "P", "Al", "P", "Al", "P", "In", "In", "In", "In", "P", "P", "P", "P", "Al", "P", "Al", "P", "Al", "P", "Al", "P", "In", "In", "In", "In", "P", "P", "P", "P", "Al", "P", "Al", "P", "Al", "P", "Al", "P", "P", "P", "P", "In", "P", "In", "In", "In", "Al", "Al", "Al", "P", "Al", "P", "P", "In", "P", "P", "Zr", "Zr", "P", "Zr", "Zr", "Zr", "Zr", "P", "P", "P", "Zr", "Zr", "Ir", "Ir", "Ir", "Ir", "Zr", "Zr", "Zr", "Zr", "Zr", "Zr", "Zr", "Zr", "Zr", "Zr", "Zr", "Zr", "Ir", "Ir", "Ir", "Ir", "Zr", "Zr", "Zr", "Zr", "Zr", "Zr", "Zr", "Zr", "Zr", "Zr", "Zr", "Zr", "Ir", "Ir", "Ir", "Ir", "Zr", "Zr", "Zr", "Zr"], "cartesian_positions_angstrom": [[-9.136, -4.945, -16.482], [-7.161, -10.573, -16.345], [-2.258, -2.033, -15.264], [-8.104, -7.73, -15.08], [-5.117, -8.514, -14.731], [-9.953, -10.497, -14.59], [-3.986, -4.833, -14.545], [-7.22, -2.404, -14.654], [-7.052, -5.22, -14.325], [-0.632, 0.12, -14.089], [-4.577, -1.476, -14.136], [-10.778, -7.451, -14.221], [-9.229, -4.151, -14.02], [-6.966, -10.414, -12.932], [-9.06, -8.66, -12.825], [-5.855, -3.403, -12.301], [-3.991, -6.443, -12.292], [-6.614, -7.17, -12.356], [-9.414, -6.044, -12.291], [-1.993, -2.581, -12.167], [-7.907, -1.208, -12.165], [-3.708, -9.341, -12.15], [-4.078, -1.175, -11.841], [-6.15, -10.108, -10.203], [-1.699, -4.374, -10.175], [-10.369, -10.08, -9.993], [-5.778, -4.339, -9.956], [-3.791, -5.638, -10.025], [-0.183, -0.154, -9.956], [-4.235, 0.136, -9.937], [-7.659, -5.79, -9.951], [-5.982, -8.6, -8.127], [-2.052, -2.882, -8.039], [-10.072, -8.52, -8.034], [-6.004, -2.805, -7.982], [-4.028, -1.262, -8.008], [-4.008, -6.953, -8.044], [-8.076, -1.378, -7.96], [-7.988, -7.043, -7.978], [-8.024, -5.692, -6.018], [-10.03, -10.09, -6.018], [-4.012, -5.692, -6.018], [-6.018, -10.09, -6.018], [-4.012, 0.0, -6.018], [-6.018, -4.398, -6.018], [-8.024, 0.0, -6.018], [-2.006, -4.398, -6.018], [-10.03, -8.538, -4.012], [-6.018, -8.538, -4.012], [-6.018, -2.846, -4.012], [-2.006, -2.846, -4.012], [-8.024, -6.986, -4.012], [-4.012, -6.986, -4.012], [-4.012, -1.294, -4.012], [-8.024, -1.294, -4.012], [-8.024, -5.692, -2.006], [-10.03, -10.09, -2.006], [-4.012, -5.692, -2.006], [-6.018, -10.09, -2.006], [-4.012, 0.0, -2.006], [-6.018, -4.398, -2.006], [-8.024, 0.0, -2.006], [-2.006, -4.398, -2.006], [-10.03, -8.538, 0.0], [-6.018, -8.538, 0.0], [-6.018, -2.846, 0.0], [-2.006, -2.846, 0.0], [-8.024, -6.986, 0.0], [-4.012, -6.986, 0.0], [-4.012, -1.294, 0.0], [-8.024, -1.294, 0.0], [-8.024, -5.692, 2.006], [-10.03, -10.09, 2.006], [-4.012, -5.692, 2.006], [-6.018, -10.09, 2.006], [-4.012, 0.0, 2.006], [-6.018, -4.398, 2.006], [-8.024, 0.0, 2.006], [-2.006, -4.398, 2.006], [-10.03, -8.538, 4.012], [-6.018, -8.538, 4.012], [-6.018, -2.846, 4.012], [-2.006, -2.846, 4.012], [-8.024, -6.986, 4.012], [-4.012, -6.986, 4.012], [-4.012, -1.294, 4.012], [-8.024, -1.294, 4.012], [-8.024, -5.692, 6.018], [-10.03, -10.09, 6.018], [-4.012, -5.692, 6.018], [-6.018, -10.09, 6.018], [-4.012, 0.0, 6.018], [-6.018, -4.398, 6.018], [-8.024, 0.0, 6.018], [-2.006, -4.398, 6.018], [-4.017, -1.392, 7.914], [-4.101, -6.997, 7.928], [-8.12, -1.294, 7.968], [-6.112, -2.802, 7.914], [-7.994, -6.956, 8.07], [-10.031, -8.507, 8.138], [-6.126, -8.703, 8.146], [-2.033, -2.975, 8.182], [-4.148, -5.471, 9.775], [-7.368, -0.315, 9.973], [-4.248, -0.511, 10.101], [-6.084, -4.086, 10.083], [-7.037, -6.281, 10.151], [-7.062, -9.901, 10.338], [-2.129, -4.363, 10.453], [-3.252, -9.116, 10.67], [-4.918, -7.21, 11.193], [-8.46, -1.66, 11.615], [-5.814, -2.017, 11.838], [-7.936, -4.277, 12.277], [-8.106, -6.825, 12.214], [-5.591, -10.774, 12.35], [-2.664, -6.249, 12.351], [-8.703, -9.291, 12.372], [-2.787, -2.711, 12.506], [-3.991, -0.404, 13.084], [-5.135, -4.17, 13.219], [-11.23, -9.844, 13.336], [-5.74, -7.139, 13.677], [-7.798, -1.456, 14.108], [-3.101, -7.735, 14.578], [-7.156, -9.429, 14.631], [-5.047, -2.083, 14.685], [-9.214, -3.672, 14.655], [-8.586, -6.907, 14.985], [-3.571, -4.973, 15.182], [-9.596, -10.772, 15.214], [-2.509, -1.108, 15.311], [-6.653, -4.327, 15.51], [-4.67, -10.035, 15.528], [-5.678, -7.2, 16.804], [-7.634, -1.503, 17.104], [-1.547, -4.015, 17.337], [-7.626, -9.628, 17.323], [-10.646, -7.665, 17.281], [-4.623, -2.086, 17.34], [-4.068, -4.968, 17.806], [-10.096, -10.667, 17.845], [-8.19, -6.681, 17.72], [-2.162, -0.916, 17.91], [-6.658, -4.419, 18.519], [-4.67, -9.924, 18.502], [-3.708, -3.284, 20.014], [-9.761, -8.95, 19.973], [-4.277, -6.737, 19.949], [-6.281, -1.032, 20.016], [-6.971, -7.856, 19.982], [-0.943, -2.235, 20.031], [-9.512, -5.654, 19.976], [-3.49, 0.083, 20.005], [-6.652, -4.373, 21.421], [-4.685, -10.082, 21.371], [-8.165, -6.717, 22.212], [-2.17, -1.028, 22.225], [-4.088, -5.041, 22.164], [-10.133, -10.637, 22.136], [-4.627, -2.001, 22.675], [-10.667, -7.743, 22.662], [-1.559, -4.069, 22.65], [-7.632, -9.712, 22.634]]}}, {"contact_face": "(211)", "contact_strains_percent": [5.9, -4.3], "area_angstrom2": 91.3, "formula": "Al24In26Ir17P53Zr48", "electron_barrier_eV": 0.73, "hole_barrier_eV": 1.51, "interface_energy_J_per_m2": -0.49, "rough_electron_barriers_at_the_semiconductors_upper_and_lower_faces_from_the_field_in_its_middle_eV": [0.78, 0.68], "k_mesh": [4, 2, 1], "largest_force_eV_per_angstrom": 0.091, "relaxation_settled": true, "thickest_mixed_layer_angstrom": 3.8, "contact_atoms": 65, "contact_atoms_over_3.6_angstrom_from_the_semiconductors": 27, "structure_from_the_learned_potential": {"lattice_angstrom": [[-8.024, 0.0, 0.0], [-4.012, -11.384, 0.0], [-3.755, -4.511, 39.755]], "species": ["Zr", "Zr", "Zr", "Ir", "P", "Zr", "Ir", "In", "Zr", "Ir", "Ir", "Zr", "P", "Zr", "Zr", "Zr", "Zr", "In", "P", "P", "In", "Zr", "P", "Zr", "P", "P", "P", "P", "Al", "Al", "Al", "Al", "In", "In", "In", "In", "P", "P", "P", "P", "Al", "P", "Al", "P", "Al", "P", "Al", "P", "In", "In", "In", "In", "P", "P", "P", "P", "Al", "P", "Al", "P", "Al", "P", "Al", "P", "In", "In", "In", "In", "P", "P", "P", "P", "Al", "P", "Al", "P", "Al", "P", "Al", "P", "In", "In", "In", "In", "P", "P", "P", "P", "Al", "P", "Al", "P", "Al", "P", "Al", "P", "P", "P", "P", "P", "In", "In", "In", "In", "P", "Al", "Al", "Al", "Al", "P", "P", "Zr", "In", "Ir", "In", "Zr", "In", "P", "P", "Zr", "Zr", "P", "Ir", "P", "Zr", "Ir", "Zr", "Zr", "Ir", "Ir", "P", "Zr", "Zr", "Zr", "Zr", "Zr", "Zr", "Zr", "Zr", "Ir", "Zr", "Ir", "Zr", "Zr", "Ir", "Zr", "Ir", "Zr", "Zr", "Zr", "Zr", "Zr", "Zr", "Zr", "Zr", "Ir", "Zr", "Ir", "Zr", "Zr", "Ir", "Zr", "Ir", "Zr", "Zr", "Zr", "Zr", "Zr"], "cartesian_positions_angstrom": [[-5.331, -2.822, -15.942], [-4.262, -10.144, -15.897], [-3.181, -6.806, -15.799], [-5.442, -5.316, -15.143], [-6.757, -9.891, -15.118], [-8.042, -1.9, -14.956], [-8.252, -8.068, -14.888], [-2.881, -1.857, -14.583], [-9.085, -11.203, -14.432], [-1.638, -4.335, -14.264], [-10.674, -8.872, -14.096], [-5.687, -7.577, -13.809], [-11.567, -11.095, -13.511], [-7.203, -4.512, -13.171], [-6.064, -11.0, -12.786], [-4.191, -4.24, -12.905], [-9.844, -6.544, -12.928], [-8.504, -9.248, -12.149], [-3.999, -1.336, -12.179], [-7.502, -6.851, -11.862], [-1.295, -2.61, -11.976], [-6.521, -1.545, -11.919], [-4.178, -6.691, -11.8], [-3.669, -9.218, -11.646], [-6.072, -4.007, -10.37], [-2.041, -4.351, -10.128], [-5.832, -10.132, -10.154], [-10.012, -10.426, -10.07], [-7.943, -5.551, -9.969], [-3.85, -0.095, -10.082], [-8.202, -0.422, -9.914], [-4.151, -5.471, -9.854], [-10.045, -8.605, -8.105], [-2.013, -2.917, -8.021], [-6.054, -8.564, -8.083], [-5.963, -2.825, -8.05], [-8.041, -6.981, -8.05], [-3.941, -1.301, -8.025], [-4.044, -6.985, -8.013], [-8.027, -1.425, -7.841], [-8.024, -5.692, -6.018], [-10.03, -10.09, -6.018], [-4.012, -5.692, -6.018], [-6.018, -10.09, -6.018], [-4.012, 0.0, -6.018], [-6.018, -4.398, -6.018], [-8.024, 0.0, -6.018], [-2.006, -4.398, -6.018], [-10.03, -8.538, -4.012], [-6.018, -8.538, -4.012], [-6.018, -2.846, -4.012], [-2.006, -2.846, -4.012], [-8.024, -6.986, -4.012], [-4.012, -6.986, -4.012], [-4.012, -1.294, -4.012], [-8.024, -1.294, -4.012], [-8.024, -5.692, -2.006], [-10.03, -10.09, -2.006], [-4.012, -5.692, -2.006], [-6.018, -10.09, -2.006], [-4.012, 0.0, -2.006], [-6.018, -4.398, -2.006], [-8.024, 0.0, -2.006], [-2.006, -4.398, -2.006], [-10.03, -8.538, 0.0], [-6.018, -8.538, 0.0], [-6.018, -2.846, 0.0], [-2.006, -2.846, 0.0], [-8.024, -6.986, 0.0], [-4.012, -6.986, 0.0], [-4.012, -1.294, 0.0], [-8.024, -1.294, 0.0], [-8.024, -5.692, 2.006], [-10.03, -10.09, 2.006], [-4.012, -5.692, 2.006], [-6.018, -10.09, 2.006], [-4.012, 0.0, 2.006], [-6.018, -4.398, 2.006], [-8.024, 0.0, 2.006], [-2.006, -4.398, 2.006], [-10.03, -8.538, 4.012], [-6.018, -8.538, 4.012], [-6.018, -2.846, 4.012], [-2.006, -2.846, 4.012], [-8.024, -6.986, 4.012], [-4.012, -6.986, 4.012], [-4.012, -1.294, 4.012], [-8.024, -1.294, 4.012], [-8.024, -5.692, 6.018], [-10.03, -10.09, 6.018], [-4.012, -5.692, 6.018], [-6.018, -10.09, 6.018], [-4.012, 0.0, 6.018], [-6.018, -4.398, 6.018], [-8.024, 0.0, 6.018], [-2.006, -4.398, 6.018], [-7.985, -1.44, 7.945], [-4.021, -6.991, 8.007], [-3.993, -1.318, 8.019], [-8.111, -6.928, 8.031], [-6.108, -8.413, 7.888], [-10.011, -8.553, 7.988], [-5.961, -2.964, 8.127], [-2.028, -2.959, 8.184], [-5.741, -10.036, 9.785], [-3.827, 0.044, 9.962], [-3.929, -5.573, 9.895], [-7.935, -0.182, 9.923], [-8.293, -5.873, 10.178], [-9.951, -10.175, 10.077], [-6.168, -4.545, 10.175], [-3.714, -8.513, 11.033], [-2.055, -3.517, 11.019], [-2.369, -6.243, 11.666], [-8.495, -8.15, 11.869], [-7.041, -2.902, 12.148], [-6.492, -10.299, 12.288], [-4.552, -2.204, 12.264], [-8.209, -0.541, 12.386], [-4.559, -4.85, 12.695], [-5.472, 0.201, 12.74], [-7.107, -5.343, 13.07], [-3.962, -9.785, 13.293], [-3.502, -7.385, 13.535], [-6.098, -7.528, 13.762], [-9.064, -3.892, 13.66], [-2.501, -1.671, 13.854], [-9.2, -6.43, 14.375], [-8.062, -9.486, 14.404], [-5.193, -2.268, 14.619], [-3.401, -4.052, 14.862], [-7.558, -1.199, 14.975], [-10.433, -9.081, 15.444], [-5.637, -10.026, 15.485], [-6.6, -4.513, 15.474], [-4.081, -6.334, 15.986], [-4.554, -0.103, 16.205], [-9.347, -3.829, 16.516], [-7.125, -7.578, 16.794], [-9.628, -6.686, 17.077], [-4.062, -3.121, 17.25], [-11.003, -10.992, 17.378], [-1.58, -0.684, 17.535], [-6.874, -2.384, 17.929], [-5.571, -5.492, 18.038], [-4.32, -8.816, 18.208], [-6.866, -9.822, 18.446], [-9.285, -8.788, 18.801], [-8.001, -5.18, 19.121], [-3.1, -5.902, 19.14], [-4.457, -0.703, 19.346], [-1.868, -2.722, 19.637], [-6.156, -7.353, 20.143], [-7.176, 0.094, 20.135], [-4.902, -3.775, 20.428], [-7.342, -2.76, 20.699], [-5.843, -10.588, 20.883], [-8.673, -7.066, 21.159], [-3.291, -8.16, 21.375], [-8.637, -9.828, 21.677], [-3.363, -1.579, 21.706], [-2.049, -4.939, 21.963], [-4.554, -5.913, 22.189], [-6.966, -4.819, 22.573], [-5.85, -1.225, 22.626], [-8.97, -2.074, 22.714], [-6.192, -8.286, 22.996], [-11.762, -10.289, 23.725]]}, "structure_relaxed_in_r2scan": {"lattice_angstrom": [[-8.024, 0.0, 0.0], [-4.012, -11.384, 0.0], [-3.629, -4.48, 39.705]], "species": ["Zr", "Zr", "Zr", "Ir", "P", "Zr", "Ir", "In", "Zr", "Ir", "Ir", "Zr", "P", "Zr", "Zr", "Zr", "Zr", "In", "P", "P", "In", "Zr", "P", "Zr", "P", "P", "P", "P", "Al", "Al", "Al", "Al", "In", "In", "In", "In", "P", "P", "P", "P", "Al", "P", "Al", "P", "Al", "P", "Al", "P", "In", "In", "In", "In", "P", "P", "P", "P", "Al", "P", "Al", "P", "Al", "P", "Al", "P", "In", "In", "In", "In", "P", "P", "P", "P", "Al", "P", "Al", "P", "Al", "P", "Al", "P", "In", "In", "In", "In", "P", "P", "P", "P", "Al", "P", "Al", "P", "Al", "P", "Al", "P", "P", "P", "P", "P", "In", "In", "In", "In", "P", "Al", "Al", "Al", "Al", "P", "P", "Zr", "In", "Ir", "In", "Zr", "In", "P", "P", "Zr", "Zr", "P", "Ir", "P", "Zr", "Ir", "Zr", "Zr", "Ir", "Ir", "P", "Zr", "Zr", "Zr", "Zr", "Zr", "Zr", "Zr", "Zr", "Ir", "Zr", "Ir", "Zr", "Zr", "Ir", "Zr", "Ir", "Zr", "Zr", "Zr", "Zr", "Zr", "Zr", "Zr", "Zr", "Ir", "Zr", "Ir", "Zr", "Zr", "Ir", "Zr", "Ir", "Zr", "Zr", "Zr", "Zr", "Zr"], "cartesian_positions_angstrom": [[-5.359, -2.794, -15.926], [-4.297, -10.139, -15.854], [-3.242, -6.819, -15.806], [-5.475, -5.376, -15.293], [-6.758, -9.906, -15.088], [-8.048, -1.91, -14.854], [-8.301, -8.162, -14.854], [-2.87, -1.798, -14.633], [-9.079, -11.185, -14.393], [-1.571, -4.327, -14.278], [-10.721, -8.894, -14.053], [-5.673, -7.561, -13.826], [-11.554, -11.086, -13.468], [-7.114, -4.531, -13.215], [-6.06, -10.97, -12.76], [-4.095, -4.213, -13.037], [-9.767, -6.58, -12.983], [-8.518, -9.24, -12.104], [-3.98, -1.403, -12.184], [-7.457, -6.861, -11.828], [-1.262, -2.619, -12.007], [-6.501, -1.526, -11.914], [-4.111, -6.635, -11.878], [-3.717, -9.172, -11.602], [-6.073, -4.008, -10.374], [-2.018, -4.325, -10.118], [-5.834, -10.124, -10.134], [-10.035, -10.428, -10.066], [-7.93, -5.546, -9.96], [-3.876, -0.111, -10.138], [-8.202, -0.398, -9.9], [-4.142, -5.455, -9.899], [-10.047, -8.591, -8.114], [-2.037, -2.904, -8.022], [-6.044, -8.55, -8.079], [-5.969, -2.828, -8.072], [-8.042, -6.977, -8.039], [-3.959, -1.277, -8.038], [-4.04, -6.968, -8.038], [-8.041, -1.426, -7.839], [-8.024, -5.692, -6.018], [-10.03, -10.09, -6.018], [-4.012, -5.692, -6.018], [-6.018, -10.09, -6.018], [-4.012, 0.0, -6.018], [-6.018, -4.398, -6.018], [-8.024, 0.0, -6.018], [-2.006, -4.398, -6.018], [-10.03, -8.538, -4.012], [-6.018, -8.538, -4.012], [-6.018, -2.846, -4.012], [-2.006, -2.846, -4.012], [-8.024, -6.986, -4.012], [-4.012, -6.986, -4.012], [-4.012, -1.294, -4.012], [-8.024, -1.294, -4.012], [-8.024, -5.692, -2.006], [-10.03, -10.09, -2.006], [-4.012, -5.692, -2.006], [-6.018, -10.09, -2.006], [-4.012, 0.0, -2.006], [-6.018, -4.398, -2.006], [-8.024, 0.0, -2.006], [-2.006, -4.398, -2.006], [-10.03, -8.538, 0.0], [-6.018, -8.538, 0.0], [-6.018, -2.846, 0.0], [-2.006, -2.846, 0.0], [-8.024, -6.986, 0.0], [-4.012, -6.986, 0.0], [-4.012, -1.294, 0.0], [-8.024, -1.294, 0.0], [-8.024, -5.692, 2.006], [-10.03, -10.09, 2.006], [-4.012, -5.692, 2.006], [-6.018, -10.09, 2.006], [-4.012, 0.0, 2.006], [-6.018, -4.398, 2.006], [-8.024, 0.0, 2.006], [-2.006, -4.398, 2.006], [-10.03, -8.538, 4.012], [-6.018, -8.538, 4.012], [-6.018, -2.846, 4.012], [-2.006, -2.846, 4.012], [-8.024, -6.986, 4.012], [-4.012, -6.986, 4.012], [-4.012, -1.294, 4.012], [-8.024, -1.294, 4.012], [-8.024, -5.692, 6.018], [-10.03, -10.09, 6.018], [-4.012, -5.692, 6.018], [-6.018, -10.09, 6.018], [-4.012, 0.0, 6.018], [-6.018, -4.398, 6.018], [-8.024, 0.0, 6.018], [-2.006, -4.398, 6.018], [-7.999, -1.428, 7.928], [-4.024, -6.965, 8.02], [-4.008, -1.306, 8.038], [-8.096, -6.936, 8.032], [-6.09, -8.43, 7.917], [-10.022, -8.538, 7.994], [-5.98, -2.949, 8.134], [-2.043, -2.957, 8.203], [-5.766, -10.093, 9.792], [-3.87, 0.035, 9.999], [-3.995, -5.545, 9.912], [-7.941, -0.219, 9.936], [-8.238, -5.908, 10.216], [-9.974, -10.151, 10.074], [-6.202, -4.507, 10.186], [-3.782, -8.506, 11.034], [-2.01, -3.625, 10.979], [-2.384, -6.276, 11.636], [-8.5, -8.162, 11.835], [-7.031, -2.879, 12.188], [-6.542, -10.242, 12.304], [-4.513, -2.169, 12.253], [-8.211, -0.584, 12.388], [-4.589, -4.831, 12.726], [-5.505, 0.214, 12.775], [-7.138, -5.332, 13.047], [-4.029, -9.84, 13.343], [-3.548, -7.434, 13.479], [-6.14, -7.486, 13.745], [-9.088, -3.961, 13.62], [-2.444, -1.64, 13.787], [-9.208, -6.512, 14.322], [-8.112, -9.46, 14.448], [-5.196, -2.325, 14.611], [-3.346, -4.003, 14.833], [-7.534, -1.23, 15.005], [-10.481, -9.103, 15.458], [-5.626, -9.994, 15.484], [-6.657, -4.546, 15.467], [-4.091, -6.332, 15.952], [-4.547, -0.11, 16.232], [-9.322, -3.848, 16.5], [-7.159, -7.59, 16.754], [-9.624, -6.679, 17.07], [-4.094, -3.163, 17.216], [-10.974, -10.959, 17.373], [-1.541, -0.644, 17.546], [-6.91, -2.38, 17.925], [-5.565, -5.521, 18.042], [-4.322, -8.764, 18.204], [-6.871, -9.81, 18.435], [-9.305, -8.805, 18.779], [-8.001, -5.191, 19.068], [-3.068, -5.92, 19.149], [-4.457, -0.73, 19.309], [-1.835, -2.792, 19.604], [-6.125, -7.368, 20.166], [-7.15, 0.099, 20.149], [-4.872, -3.781, 20.377], [-7.278, -2.747, 20.66], [-5.825, -10.59, 20.845], [-8.632, -7.037, 21.125], [-3.268, -8.095, 21.376], [-8.628, -9.813, 21.598], [-3.296, -1.604, 21.635], [-2.001, -4.884, 21.933], [-4.51, -5.862, 22.232], [-6.904, -4.789, 22.525], [-5.732, -1.193, 22.578], [-8.887, -2.0, 22.646], [-6.22, -8.322, 23.023], [-11.701, -10.321, 23.661]]}}, {"contact_face": "(211)", "contact_strains_percent": [5.9, -4.3], "area_angstrom2": 91.3, "formula": "Al25In28Ir13P58Zr40", "electron_barrier_eV": 0.86, "hole_barrier_eV": 1.37, "interface_energy_J_per_m2": -0.45, "k_mesh": [4, 2, 1], "largest_force_eV_per_angstrom": 0.095, "relaxation_settled": true, "thickest_mixed_layer_angstrom": 1.9, "contact_atoms": 53, "contact_atoms_over_3.6_angstrom_from_the_semiconductors": 19, "structure_from_the_learned_potential": {"lattice_angstrom": [[-8.024, 0.0, 0.0], [-4.012, -11.384, 0.0], [-2.921, -4.512, 39.184]], "species": ["Zr", "Zr", "Zr", "Zr", "Ir", "Ir", "Ir", "Zr", "In", "P", "Zr", "P", "Zr", "P", "Zr", "Zr", "Ir", "Zr", "Zr", "In", "P", "P", "P", "In", "In", "P", "Al", "P", "Al", "P", "Al", "Al", "In", "In", "In", "P", "In", "P", "P", "P", "Al", "P", "Al", "P", "Al", "P", "Al", "P", "In", "In", "In", "In", "P", "P", "P", "P", "Al", "P", "Al", "P", "Al", "P", "Al", "P", "In", "In", "In", "In", "P", "P", "P", "P", "Al", "P", "Al", "P", "Al", "P", "Al", "P", "In", "In", "In", "In", "P", "P", "P", "P", "Al", "P", "Al", "P", "Al", "P", "Al", "P", "P", "P", "P", "P", "In", "In", "In", "In", "Al", "Al", "Al", "P", "P", "Al", "P", "P", "P", "In", "In", "P", "P", "P", "In", "In", "P", "Zr", "Al", "P", "Zr", "Zr", "Ir", "Zr", "P", "Zr", "P", "P", "Zr", "Zr", "Zr", "Zr", "Ir", "Zr", "Zr", "Ir", "Zr", "Ir", "Zr", "Ir", "Zr", "Zr", "Zr", "Zr", "Zr", "Zr", "Zr", "Zr", "Ir", "Zr", "Ir", "Zr", "Zr", "Ir", "Zr", "Ir", "Zr", "Zr", "Zr", "Zr"], "cartesian_positions_angstrom": [[-3.508, -8.636, -16.175], [-5.73, -11.093, -15.845], [-8.56, -7.373, -15.059], [-6.592, -2.756, -15.249], [-8.281, -4.754, -15.145], [-6.051, -8.283, -15.142], [-4.253, -3.892, -14.933], [-1.952, -2.673, -14.444], [-3.824, -6.515, -14.359], [-10.29, -10.038, -14.222], [-4.506, -0.778, -14.246], [-1.972, -0.202, -13.335], [-6.411, -5.74, -12.983], [-7.892, -3.556, -13.031], [-4.677, -9.277, -12.857], [-7.463, -0.908, -12.79], [-10.194, -8.091, -12.819], [-7.833, -9.636, -12.649], [-9.875, -5.208, -12.467], [-4.707, -3.14, -12.343], [-4.053, -6.937, -11.764], [-8.234, -7.147, -11.898], [-5.099, -0.513, -11.649], [-1.976, -2.251, -11.366], [-10.469, -9.827, -10.695], [-6.233, -9.749, -10.355], [-0.608, -0.166, -10.226], [-5.852, -4.445, -10.21], [-3.482, -0.343, -9.994], [-1.829, -4.486, -9.893], [-7.892, -5.797, -9.92], [-3.888, -5.72, -9.768], [-9.992, -8.718, -8.177], [-6.095, -2.856, -8.132], [-6.007, -8.557, -8.068], [-8.037, -1.184, -8.088], [-1.957, -2.789, -7.92], [-4.041, -1.337, -7.958], [-8.02, -7.06, -7.953], [-3.945, -7.096, -7.898], [-8.024, -5.692, -6.018], [-10.03, -10.09, -6.018], [-4.012, -5.692, -6.018], [-6.018, -10.09, -6.018], [-4.012, 0.0, -6.018], [-6.018, -4.398, -6.018], [-8.024, 0.0, -6.018], [-2.006, -4.398, -6.018], [-10.03, -8.538, -4.012], [-6.018, -8.538, -4.012], [-6.018, -2.846, -4.012], [-2.006, -2.846, -4.012], [-8.024, -6.986, -4.012], [-4.012, -6.986, -4.012], [-4.012, -1.294, -4.012], [-8.024, -1.294, -4.012], [-8.024, -5.692, -2.006], [-10.03, -10.09, -2.006], [-4.012, -5.692, -2.006], [-6.018, -10.09, -2.006], [-4.012, 0.0, -2.006], [-6.018, -4.398, -2.006], [-8.024, 0.0, -2.006], [-2.006, -4.398, -2.006], [-10.03, -8.538, 0.0], [-6.018, -8.538, 0.0], [-6.018, -2.846, 0.0], [-2.006, -2.846, 0.0], [-8.024, -6.986, 0.0], [-4.012, -6.986, 0.0], [-4.012, -1.294, 0.0], [-8.024, -1.294, 0.0], [-8.024, -5.692, 2.006], [-10.03, -10.09, 2.006], [-4.012, -5.692, 2.006], [-6.018, -10.09, 2.006], [-4.012, 0.0, 2.006], [-6.018, -4.398, 2.006], [-8.024, 0.0, 2.006], [-2.006, -4.398, 2.006], [-10.03, -8.538, 4.012], [-6.018, -8.538, 4.012], [-6.018, -2.846, 4.012], [-2.006, -2.846, 4.012], [-8.024, -6.986, 4.012], [-4.012, -6.986, 4.012], [-4.012, -1.294, 4.012], [-8.024, -1.294, 4.012], [-8.024, -5.692, 6.018], [-10.03, -10.09, 6.018], [-4.012, -5.692, 6.018], [-6.018, -10.09, 6.018], [-4.012, 0.0, 6.018], [-6.018, -4.398, 6.018], [-8.024, 0.0, 6.018], [-2.006, -4.398, 6.018], [-4.0, -7.027, 7.961], [-8.056, -6.962, 8.024], [-4.003, -1.332, 8.018], [-8.033, -1.284, 8.075], [-6.062, -8.494, 7.966], [-6.031, -2.823, 8.015], [-10.019, -8.563, 8.021], [-1.986, -2.879, 8.093], [-3.978, -5.767, 9.946], [-4.089, -0.046, 9.996], [-7.925, -5.714, 10.05], [-5.956, -4.413, 9.984], [-6.13, -10.102, 9.896], [-8.117, 0.07, 10.058], [-10.058, -10.1, 10.044], [-1.954, -4.452, 10.158], [-3.911, -7.032, 11.951], [-5.884, -8.677, 11.961], [-9.693, -8.388, 11.914], [-7.702, -6.932, 12.071], [-4.135, -1.222, 12.139], [-0.458, -0.483, 12.321], [-5.872, -3.615, 12.361], [-2.199, -3.784, 12.623], [-5.319, -0.11, 13.617], [-2.55, -0.017, 13.856], [-4.419, -5.574, 13.894], [-7.867, -4.318, 14.041], [-11.449, -9.8, 13.96], [-7.584, -1.709, 14.305], [-8.664, -9.345, 14.526], [-4.28, -2.631, 14.629], [-10.256, -7.444, 14.685], [-7.5, -6.809, 14.857], [-5.967, -9.166, 14.952], [-1.947, -1.879, 15.498], [-1.948, -4.917, 15.513], [-5.537, -0.074, 16.229], [-4.501, -7.456, 16.16], [-6.915, -3.939, 16.509], [-4.455, -4.77, 16.507], [-4.581, -11.043, 16.654], [-9.84, -8.296, 17.053], [-3.175, -0.665, 17.156], [-7.117, -9.281, 17.439], [-8.415, -5.967, 17.6], [-1.544, -2.72, 17.94], [-7.086, -1.607, 18.148], [-4.685, -2.772, 18.388], [-6.0, -6.484, 18.729], [-2.892, -5.633, 18.658], [-9.544, -10.816, 19.213], [-4.19, -9.05, 19.221], [-7.737, -4.273, 19.779], [-2.812, -0.292, 19.857], [-9.073, -7.76, 20.127], [-6.696, -8.866, 20.195], [-8.154, -1.046, 20.684], [-5.223, -4.646, 20.727], [-2.638, -3.501, 20.763], [-5.346, -1.788, 21.366], [-10.921, -9.925, 21.351], [-3.762, -6.867, 21.558], [-9.247, -5.614, 21.805], [-6.786, -6.636, 22.123], [-8.717, -10.316, 22.703], [-5.406, -9.654, 22.454], [-7.675, -3.396, 22.704]]}, "structure_relaxed_in_r2scan": {"lattice_angstrom": [[-8.024, 0.0, 0.0], [-4.012, -11.384, 0.0], [-2.929, -4.552, 39.159]], "species": ["Zr", "Zr", "Zr", "Zr", "Ir", "Ir", "Ir", "Zr", "In", "P", "Zr", "P", "Zr", "P", "Zr", "Zr", "Ir", "Zr", "Zr", "In", "P", "P", "P", "In", "In", "P", "Al", "P", "Al", "P", "Al", "Al", "In", "In", "In", "P", "In", "P", "P", "P", "Al", "P", "Al", "P", "Al", "P", "Al", "P", "In", "In", "In", "In", "P", "P", "P", "P", "Al", "P", "Al", "P", "Al", "P", "Al", "P", "In", "In", "In", "In", "P", "P", "P", "P", "Al", "P", "Al", "P", "Al", "P", "Al", "P", "In", "In", "In", "In", "P", "P", "P", "P", "Al", "P", "Al", "P", "Al", "P", "Al", "P", "P", "P", "P", "P", "In", "In", "In", "In", "Al", "Al", "Al", "P", "P", "Al", "P", "P", "P", "In", "In", "P", "P", "P", "In", "In", "P", "Zr", "Al", "P", "Zr", "Zr", "Ir", "Zr", "P", "Zr", "P", "P", "Zr", "Zr", "Zr", "Zr", "Ir", "Zr", "Zr", "Ir", "Zr", "Ir", "Zr", "Ir", "Zr", "Zr", "Zr", "Zr", "Zr", "Zr", "Zr", "Zr", "Ir", "Zr", "Ir", "Zr", "Zr", "Ir", "Zr", "Ir", "Zr", "Zr", "Zr", "Zr"], "cartesian_positions_angstrom": [[-3.533, -8.602, -16.194], [-5.87, -11.058, -15.842], [-8.515, -7.326, -15.022], [-6.674, -2.664, -15.237], [-8.336, -4.673, -15.128], [-6.04, -8.254, -15.232], [-4.385, -3.856, -14.859], [-2.049, -2.655, -14.474], [-3.796, -6.463, -14.417], [-10.416, -10.042, -14.236], [-4.618, -0.75, -14.249], [-2.04, -0.177, -13.332], [-6.356, -5.571, -13.026], [-7.898, -3.424, -12.982], [-4.744, -9.207, -12.948], [-7.501, -0.769, -12.804], [-10.15, -8.081, -12.872], [-7.897, -9.722, -12.575], [-9.78, -5.202, -12.56], [-4.552, -3.113, -12.267], [-4.06, -6.928, -11.81], [-8.14, -7.133, -11.981], [-5.151, -0.542, -11.628], [-1.841, -2.278, -11.323], [-10.522, -9.769, -10.731], [-6.229, -9.788, -10.361], [-0.547, -0.165, -10.177], [-5.854, -4.441, -10.215], [-3.472, -0.403, -10.033], [-1.84, -4.54, -9.905], [-7.874, -5.832, -9.964], [-3.92, -5.756, -9.796], [-10.011, -8.708, -8.18], [-6.071, -2.87, -8.145], [-6.026, -8.577, -8.087], [-8.034, -1.217, -8.058], [-1.958, -2.821, -7.944], [-4.024, -1.342, -7.96], [-8.026, -7.063, -7.962], [-3.969, -7.102, -7.897], [-8.024, -5.692, -6.018], [-10.03, -10.09, -6.018], [-4.012, -5.692, -6.018], [-6.018, -10.09, -6.018], [-4.012, 0.0, -6.018], [-6.018, -4.398, -6.018], [-8.024, 0.0, -6.018], [-2.006, -4.398, -6.018], [-10.03, -8.538, -4.012], [-6.018, -8.538, -4.012], [-6.018, -2.846, -4.012], [-2.006, -2.846, -4.012], [-8.024, -6.986, -4.012], [-4.012, -6.986, -4.012], [-4.012, -1.294, -4.012], [-8.024, -1.294, -4.012], [-8.024, -5.692, -2.006], [-10.03, -10.09, -2.006], [-4.012, -5.692, -2.006], [-6.018, -10.09, -2.006], [-4.012, 0.0, -2.006], [-6.018, -4.398, -2.006], [-8.024, 0.0, -2.006], [-2.006, -4.398, -2.006], [-10.03, -8.538, 0.0], [-6.018, -8.538, 0.0], [-6.018, -2.846, 0.0], [-2.006, -2.846, 0.0], [-8.024, -6.986, 0.0], [-4.012, -6.986, 0.0], [-4.012, -1.294, 0.0], [-8.024, -1.294, 0.0], [-8.024, -5.692, 2.006], [-10.03, -10.09, 2.006], [-4.012, -5.692, 2.006], [-6.018, -10.09, 2.006], [-4.012, 0.0, 2.006], [-6.018, -4.398, 2.006], [-8.024, 0.0, 2.006], [-2.006, -4.398, 2.006], [-10.03, -8.538, 4.012], [-6.018, -8.538, 4.012], [-6.018, -2.846, 4.012], [-2.006, -2.846, 4.012], [-8.024, -6.986, 4.012], [-4.012, -6.986, 4.012], [-4.012, -1.294, 4.012], [-8.024, -1.294, 4.012], [-8.024, -5.692, 6.018], [-10.03, -10.09, 6.018], [-4.012, -5.692, 6.018], [-6.018, -10.09, 6.018], [-4.012, 0.0, 6.018], [-6.018, -4.398, 6.018], [-8.024, 0.0, 6.018], [-2.006, -4.398, 6.018], [-3.994, -7.024, 7.972], [-8.044, -6.952, 8.026], [-3.992, -1.331, 8.009], [-8.017, -1.292, 8.065], [-6.053, -8.487, 7.967], [-6.012, -2.832, 8.026], [-10.004, -8.552, 8.023], [-1.978, -2.88, 8.106], [-3.966, -5.795, 9.988], [-4.088, -0.022, 9.982], [-7.908, -5.703, 10.063], [-5.929, -4.412, 9.997], [-6.114, -10.106, 9.881], [-8.094, 0.084, 10.038], [-10.047, -10.069, 10.047], [-1.955, -4.457, 10.165], [-3.83, -7.06, 12.013], [-5.839, -8.658, 11.923], [-9.569, -8.441, 11.988], [-7.632, -6.893, 12.081], [-4.097, -1.159, 12.145], [-0.437, -0.467, 12.303], [-5.916, -3.524, 12.353], [-2.263, -3.924, 12.65], [-5.266, -0.125, 13.691], [-2.545, -0.049, 13.923], [-4.496, -5.574, 13.875], [-7.91, -4.321, 14.038], [-11.43, -9.808, 13.939], [-7.577, -1.704, 14.277], [-8.648, -9.352, 14.549], [-4.31, -2.685, 14.646], [-10.202, -7.508, 14.733], [-7.478, -6.82, 14.908], [-5.948, -9.157, 14.877], [-1.937, -2.003, 15.465], [-1.985, -4.96, 15.522], [-5.55, -0.173, 16.273], [-4.468, -7.543, 16.133], [-6.995, -3.864, 16.497], [-4.567, -4.873, 16.489], [-4.593, -11.068, 16.664], [-9.788, -8.387, 17.076], [-3.146, -0.679, 17.069], [-7.08, -9.309, 17.39], [-8.455, -5.94, 17.708], [-1.642, -2.785, 17.956], [-7.094, -1.632, 18.178], [-4.715, -2.803, 18.344], [-6.022, -6.451, 18.617], [-2.97, -5.695, 18.626], [-9.543, -10.781, 19.191], [-4.202, -8.972, 19.215], [-7.785, -4.197, 19.786], [-2.818, -0.333, 19.79], [-9.088, -7.75, 20.094], [-6.749, -8.87, 20.192], [-8.189, -0.958, 20.661], [-5.285, -4.622, 20.686], [-2.711, -3.514, 20.707], [-5.411, -1.736, 21.296], [-10.959, -9.959, 21.354], [-3.795, -6.874, 21.553], [-9.245, -5.61, 21.756], [-6.828, -6.638, 22.084], [-8.749, -10.254, 22.696], [-5.412, -9.611, 22.405], [-7.727, -3.362, 22.721]]}}, {"contact_face": "(110)", "contact_strains_percent": [6.2, -1.4], "area_angstrom2": 91.3, "formula": "Al24In28Ir16P52Zr46", "electron_barrier_eV": 0.94, "hole_barrier_eV": 1.29, "interface_energy_J_per_m2": -0.26, "k_mesh": [4, 2, 1], "largest_force_eV_per_angstrom": 0.07, "relaxation_settled": true, "thickest_mixed_layer_angstrom": 3.2, "contact_atoms": 62, "contact_atoms_over_3.6_angstrom_from_the_semiconductors": 28, "structure_from_the_learned_potential": {"lattice_angstrom": [[-8.024, 0.0, 0.0], [-4.012, -11.384, 0.0], [1.692, -2.866, 40.14]], "species": ["Zr", "Zr", "Zr", "Zr", "Zr", "Zr", "Ir", "Ir", "Ir", "Ir", "Zr", "Zr", "P", "P", "In", "Zr", "In", "Zr", "Zr", "Zr", "P", "P", "In", "Zr", "Zr", "In", "P", "P", "P", "P", "Al", "Al", "Al", "Al", "In", "In", "In", "In", "P", "P", "P", "P", "Al", "P", "Al", "P", "Al", "P", "Al", "P", "In", "In", "In", "In", "P", "P", "P", "P", "Al", "P", "Al", "P", "Al", "P", "Al", "P", "In", "In", "In", "In", "P", "P", "P", "P", "Al", "P", "Al", "P", "Al", "P", "Al", "P", "In", "In", "In", "In", "P", "P", "P", "P", "Al", "P", "Al", "P", "Al", "P", "Al", "P", "P", "P", "P", "P", "In", "In", "In", "In", "Al", "Al", "P", "Al", "Al", "P", "P", "P", "Zr", "In", "In", "In", "In", "P", "P", "Zr", "Ir", "P", "Ir", "Ir", "Ir", "Zr", "Zr", "Zr", "Zr", "P", "Zr", "Zr", "Zr", "Zr", "Zr", "Zr", "Zr", "Zr", "Ir", "Ir", "Ir", "Ir", "Zr", "Zr", "Zr", "Zr", "Zr", "Zr", "Zr", "Zr", "Zr", "Zr", "Zr", "Zr", "Ir", "Ir", "Ir", "Ir", "Zr", "Zr", "Zr", "Zr", "Zr", "Zr"], "cartesian_positions_angstrom": [[-6.202, -5.019, -16.387], [-4.177, -10.723, -16.311], [-9.244, -4.439, -15.905], [-7.215, -10.199, -15.844], [-10.166, -8.03, -15.732], [-4.099, -2.329, -15.573], [-3.652, -5.727, -15.543], [-1.537, -1.473, -15.457], [-7.561, -7.245, -15.54], [-5.655, -0.019, -15.376], [-5.124, -8.002, -14.586], [-7.077, -2.345, -14.53], [-5.224, -4.353, -14.038], [-11.245, -9.886, -14.011], [-7.898, -8.847, -13.238], [-7.567, -5.616, -13.426], [-1.71, -3.061, -13.169], [-5.442, -11.195, -13.198], [-3.069, -5.67, -12.978], [-5.463, -0.042, -12.66], [-3.258, -1.152, -11.896], [-9.129, -6.979, -11.779], [-5.572, -7.254, -11.783], [-4.64, -3.276, -11.791], [-11.022, -8.733, -11.755], [-7.45, -2.062, -11.649], [-5.557, -9.895, -10.315], [-6.309, -4.471, -10.126], [-2.474, -4.296, -10.21], [-9.721, -10.222, -10.088], [-8.447, -5.624, -9.966], [-3.551, 0.082, -9.947], [-7.769, -0.057, -9.903], [-4.242, -5.819, -9.873], [-6.032, -2.869, -8.082], [-6.005, -8.571, -8.085], [-2.054, -2.869, -8.064], [-9.97, -8.588, -8.052], [-8.033, -6.98, -8.032], [-3.989, -1.269, -8.013], [-8.039, -1.334, -7.948], [-3.992, -7.075, -7.922], [-8.024, -5.692, -6.018], [-10.03, -10.09, -6.018], [-4.012, -5.692, -6.018], [-6.018, -10.09, -6.018], [-4.012, 0.0, -6.018], [-6.018, -4.398, -6.018], [-8.024, 0.0, -6.018], [-2.006, -4.398, -6.018], [-10.03, -8.538, -4.012], [-6.018, -8.538, -4.012], [-6.018, -2.846, -4.012], [-2.006, -2.846, -4.012], [-8.024, -6.986, -4.012], [-4.012, -6.986, -4.012], [-4.012, -1.294, -4.012], [-8.024, -1.294, -4.012], [-8.024, -5.692, -2.006], [-10.03, -10.09, -2.006], [-4.012, -5.692, -2.006], [-6.018, -10.09, -2.006], [-4.012, 0.0, -2.006], [-6.018, -4.398, -2.006], [-8.024, 0.0, -2.006], [-2.006, -4.398, -2.006], [-10.03, -8.538, 0.0], [-6.018, -8.538, 0.0], [-6.018, -2.846, 0.0], [-2.006, -2.846, 0.0], [-8.024, -6.986, 0.0], [-4.012, -6.986, 0.0], [-4.012, -1.294, 0.0], [-8.024, -1.294, 0.0], [-8.024, -5.692, 2.006], [-10.03, -10.09, 2.006], [-4.012, -5.692, 2.006], [-6.018, -10.09, 2.006], [-4.012, 0.0, 2.006], [-6.018, -4.398, 2.006], [-8.024, 0.0, 2.006], [-2.006, -4.398, 2.006], [-10.03, -8.538, 4.012], [-6.018, -8.538, 4.012], [-6.018, -2.846, 4.012], [-2.006, -2.846, 4.012], [-8.024, -6.986, 4.012], [-4.012, -6.986, 4.012], [-4.012, -1.294, 4.012], [-8.024, -1.294, 4.012], [-8.024, -5.692, 6.018], [-10.03, -10.09, 6.018], [-4.012, -5.692, 6.018], [-6.018, -10.09, 6.018], [-4.012, 0.0, 6.018], [-6.018, -4.398, 6.018], [-8.024, 0.0, 6.018], [-2.006, -4.398, 6.018], [-8.012, -1.387, 7.923], [-4.035, -1.28, 8.002], [-4.023, -7.01, 8.003], [-8.031, -6.982, 8.105], [-2.042, -2.834, 7.992], [-6.037, -8.529, 8.019], [-10.047, -8.554, 8.062], [-5.976, -2.916, 8.097], [-7.939, -0.247, 9.94], [-4.103, 0.04, 9.967], [-1.989, -4.403, 9.935], [-3.952, -5.742, 10.004], [-7.964, -5.607, 10.112], [-5.968, -10.104, 10.04], [-10.158, -10.036, 10.128], [-5.909, -4.382, 10.211], [-4.035, -9.364, 11.93], [-4.498, -1.32, 12.205], [-7.396, -1.98, 12.003], [-7.388, -9.318, 12.13], [-2.04, -3.174, 12.111], [-3.723, -6.799, 12.21], [-8.1, -6.053, 12.492], [-5.511, -4.844, 12.893], [-9.747, -7.689, 13.318], [-11.649, -11.166, 13.824], [-3.893, -3.144, 14.169], [-7.919, -4.106, 14.046], [-5.697, -9.974, 14.17], [-9.285, -10.11, 14.241], [-2.386, -5.325, 14.393], [-7.222, -7.368, 14.582], [-1.27, -1.67, 14.658], [-3.707, -0.666, 14.966], [-4.17, -7.959, 14.785], [-6.198, -2.009, 14.876], [-5.321, -5.028, 16.169], [-9.458, -8.08, 16.624], [-3.373, -2.605, 16.83], [-8.377, -4.46, 16.664], [-6.594, -10.167, 16.654], [-11.538, -10.698, 16.475], [-6.971, -7.129, 17.244], [-0.91, -1.582, 17.344], [-2.854, -5.572, 17.14], [-4.962, 0.009, 17.09], [-4.431, -7.858, 17.859], [-6.387, -2.193, 17.962], [-9.612, -6.555, 19.378], [-3.621, -0.872, 19.416], [-7.334, -8.873, 19.398], [-1.324, -3.222, 19.467], [-6.802, -5.44, 19.407], [-4.832, -11.116, 19.412], [-4.105, -4.355, 19.443], [-10.088, -10.018, 19.303], [-4.437, -7.832, 20.763], [-6.441, -2.219, 20.845], [-2.91, -5.622, 21.599], [-4.947, 0.079, 21.569], [-6.985, -7.208, 21.564], [-0.98, -1.518, 21.6], [-6.486, -10.253, 22.039], [-8.479, -4.585, 22.116], [-9.491, -8.234, 22.018], [-3.473, -2.538, 22.114], [-5.374, -5.042, 22.494], [-11.423, -10.757, 22.453]]}, "structure_relaxed_in_r2scan": {"lattice_angstrom": [[-8.024, 0.0, 0.0], [-4.012, -11.384, 0.0], [1.414, -2.479, 40.286]], "species": ["Zr", "Zr", "Zr", "Zr", "Zr", "Zr", "Ir", "Ir", "Ir", "Ir", "Zr", "Zr", "P", "P", "In", "Zr", "In", "Zr", "Zr", "Zr", "P", "P", "In", "Zr", "Zr", "In", "P", "P", "P", "P", "Al", "Al", "Al", "Al", "In", "In", "In", "In", "P", "P", "P", "P", "Al", "P", "Al", "P", "Al", "P", "Al", "P", "In", "In", "In", "In", "P", "P", "P", "P", "Al", "P", "Al", "P", "Al", "P", "Al", "P", "In", "In", "In", "In", "P", "P", "P", "P", "Al", "P", "Al", "P", "Al", "P", "Al", "P", "In", "In", "In", "In", "P", "P", "P", "P", "Al", "P", "Al", "P", "Al", "P", "Al", "P", "P", "P", "P", "P", "In", "In", "In", "In", "Al", "Al", "P", "Al", "Al", "P", "P", "P", "Zr", "In", "In", "In", "In", "P", "P", "Zr", "Ir", "P", "Ir", "Ir", "Ir", "Zr", "Zr", "Zr", "Zr", "P", "Zr", "Zr", "Zr", "Zr", "Zr", "Zr", "Zr", "Zr", "Ir", "Ir", "Ir", "Ir", "Zr", "Zr", "Zr", "Zr", "Zr", "Zr", "Zr", "Zr", "Zr", "Zr", "Zr", "Zr", "Ir", "Ir", "Ir", "Ir", "Zr", "Zr", "Zr", "Zr", "Zr", "Zr"], "cartesian_positions_angstrom": [[-5.841, -5.261, -16.546], [-3.923, -10.998, -16.593], [-8.897, -4.803, -16.053], [-6.878, -10.461, -16.075], [-9.857, -8.326, -15.916], [-3.84, -2.605, -15.916], [-3.342, -6.001, -15.572], [-1.287, -1.756, -15.669], [-7.28, -7.421, -15.727], [-5.364, -0.313, -15.787], [-4.799, -8.236, -14.756], [-6.857, -2.613, -14.702], [-4.862, -4.421, -14.193], [-11.037, -10.158, -14.281], [-7.388, -9.054, -13.384], [-7.038, -5.882, -13.588], [-1.393, -3.394, -13.294], [-5.157, -11.599, -13.51], [-2.944, -5.887, -12.91], [-4.992, -0.184, -13.301], [-3.047, -1.253, -11.947], [-8.594, -6.999, -11.844], [-5.025, -7.851, -11.795], [-4.436, -3.378, -11.893], [-10.2, -8.894, -12.247], [-7.158, -1.911, -11.847], [-5.75, -9.904, -10.15], [-6.165, -4.37, -10.115], [-2.318, -4.379, -10.252], [-9.852, -10.218, -10.068], [-8.256, -5.628, -9.976], [-3.684, 0.06, -10.029], [-7.904, -0.066, -9.965], [-4.204, -5.842, -9.937], [-6.021, -2.833, -8.055], [-6.003, -8.541, -8.026], [-2.057, -2.912, -8.095], [-9.976, -8.578, -8.082], [-8.024, -6.963, -8.02], [-3.98, -1.279, -8.048], [-8.063, -1.344, -7.976], [-3.984, -7.045, -7.941], [-8.024, -5.692, -6.018], [-10.03, -10.09, -6.018], [-4.012, -5.692, -6.018], [-6.018, -10.09, -6.018], [-4.012, 0.0, -6.018], [-6.018, -4.398, -6.018], [-8.024, 0.0, -6.018], [-2.006, -4.398, -6.018], [-10.03, -8.538, -4.012], [-6.018, -8.538, -4.012], [-6.018, -2.846, -4.012], [-2.006, -2.846, -4.012], [-8.024, -6.986, -4.012], [-4.012, -6.986, -4.012], [-4.012, -1.294, -4.012], [-8.024, -1.294, -4.012], [-8.024, -5.692, -2.006], [-10.03, -10.09, -2.006], [-4.012, -5.692, -2.006], [-6.018, -10.09, -2.006], [-4.012, 0.0, -2.006], [-6.018, -4.398, -2.006], [-8.024, 0.0, -2.006], [-2.006, -4.398, -2.006], [-10.03, -8.538, 0.0], [-6.018, -8.538, 0.0], [-6.018, -2.846, 0.0], [-2.006, -2.846, 0.0], [-8.024, -6.986, 0.0], [-4.012, -6.986, 0.0], [-4.012, -1.294, 0.0], [-8.024, -1.294, 0.0], [-8.024, -5.692, 2.006], [-10.03, -10.09, 2.006], [-4.012, -5.692, 2.006], [-6.018, -10.09, 2.006], [-4.012, 0.0, 2.006], [-6.018, -4.398, 2.006], [-8.024, 0.0, 2.006], [-2.006, -4.398, 2.006], [-10.03, -8.538, 4.012], [-6.018, -8.538, 4.012], [-6.018, -2.846, 4.012], [-2.006, -2.846, 4.012], [-8.024, -6.986, 4.012], [-4.012, -6.986, 4.012], [-4.012, -1.294, 4.012], [-8.024, -1.294, 4.012], [-8.024, -5.692, 6.018], [-10.03, -10.09, 6.018], [-4.012, -5.692, 6.018], [-6.018, -10.09, 6.018], [-4.012, 0.0, 6.018], [-6.018, -4.398, 6.018], [-8.024, 0.0, 6.018], [-2.006, -4.398, 6.018], [-8.009, -1.401, 7.905], [-4.021, -1.28, 8.001], [-4.025, -7.0, 8.008], [-8.032, -6.98, 8.108], [-2.041, -2.842, 8.003], [-6.03, -8.536, 8.037], [-10.05, -8.546, 8.061], [-5.966, -2.911, 8.093], [-7.912, -0.25, 9.915], [-4.041, 0.048, 9.965], [-2.019, -4.403, 9.96], [-3.978, -5.738, 10.02], [-7.995, -5.613, 10.124], [-5.913, -10.084, 10.089], [-10.121, -10.062, 10.102], [-5.95, -4.371, 10.202], [-3.871, -9.301, 11.97], [-4.455, -1.216, 12.275], [-7.387, -2.037, 11.942], [-7.288, -9.204, 12.182], [-2.162, -3.113, 12.103], [-3.747, -6.748, 12.216], [-8.092, -6.078, 12.492], [-5.605, -4.833, 12.901], [-9.766, -7.656, 13.389], [-11.647, -11.192, 13.79], [-4.011, -3.126, 14.216], [-8.055, -3.999, 13.941], [-5.55, -9.846, 14.158], [-9.293, -10.113, 14.158], [-2.409, -5.239, 14.346], [-7.246, -7.371, 14.585], [-1.425, -1.565, 14.617], [-3.944, -0.738, 15.122], [-4.204, -7.73, 14.763], [-6.372, -1.997, 14.931], [-5.385, -4.994, 16.166], [-9.503, -8.168, 16.621], [-3.392, -2.642, 16.894], [-8.418, -4.423, 16.621], [-6.659, -10.211, 16.58], [-11.593, -10.628, 16.444], [-7.057, -7.096, 17.204], [-0.996, -1.519, 17.253], [-2.913, -5.515, 17.118], [-5.062, 0.1, 17.121], [-4.488, -7.844, 17.823], [-6.474, -2.161, 17.961], [-9.654, -6.547, 19.316], [-3.675, -0.841, 19.376], [-7.362, -8.85, 19.343], [-1.311, -3.206, 19.412], [-6.874, -5.394, 19.331], [-4.897, -11.078, 19.33], [-4.136, -4.343, 19.448], [-10.152, -9.995, 19.376], [-4.419, -7.781, 20.768], [-6.433, -2.173, 20.813], [-2.9, -5.498, 21.626], [-4.938, 0.198, 21.605], [-7.016, -7.15, 21.542], [-0.981, -1.411, 21.56], [-6.454, -10.202, 21.98], [-8.423, -4.57, 21.997], [-9.488, -8.122, 22.041], [-3.407, -2.464, 21.982], [-5.4, -4.968, 22.443], [-11.431, -10.628, 22.426]]}}], "notes_on_the_results": {"notes": ["in cells 1 and 3 the two interfaces together are rich in the semiconductor's anions, as the search could choose among a face's endings and add atoms; a real contact with fewer to draw on could have another barrier", "in all of its cells the two crystals have mixed, so the interface isn't abrupt: the barrier there is that of the mixed layer found, and not of the contact's own crystal and face, and the interface energy includes the heat of that reaction, as far as this thin cell and short search let it go", "the search could add or remove atoms at the chemical potentials given, as if from a reservoir, and the interface energy includes what that gained; had the two crystals been their only source, with pure elements left over or the alloy's proportions shifted, the same cells would give −0.27 J/m², or less if those elements reacted in turn"]}, "run_times": ["structure search with the learned potential PET-MAD, 5 runs (160 to 168 atoms): 446 to 787 s each on 16 vCPUs (AMD EPYC, Intel Xeon).", "r²SCAN relaxation in our DFT code, 4 runs (164 to 168 atoms): 321 to 1,092 s each on 16 vCPUs (AMD EPYC).", "r²SCAN single point in our DFT code (165 atoms): 874 s on 16 vCPUs (AMD EPYC).", "r²SCAN single point in our DFT code, 3 runs (164 to 168 atoms): 213 to 283 s each on 16 vCPUs (AMD EPYC, Intel Xeon)."]}